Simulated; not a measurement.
{"material": "amorphous Hf₆₁Lu₂₉Si₁₀ oxide", "family": "amorphous high-κ oxides", "design": {"base": "Hf", "second": "Si", "second_percent": 10, "third": "Lu", "third_percent": 29, "fourth": null, "fourth_percent": 0, "nitrogen": 0}, "nominal_atomic_percent": {"Hf": 21.37, "Lu": 10.16, "O": 64.97, "Si": 3.5}, "method": "One cell of this glass, which learned potentials quenched from the melt and DFT then relaxed. One cell's values scatter about the glass's. Springs kept the hot anions from pairing. So fast a quench leaves more disorder than a real glass has, and the composition may really crystallise or unmix. VASP then calculated the cells in r²SCAN+rVV10 at one k-point, without spin. A cell counts as relaxed if no force is over 0.15 eV/Å. A learned potential proposes how the ions follow a strain or a field, and directions in which it slides are pinned. That can leave one cell's modulus a fifth too high. The moduli are Voigt's averages, an upper bound. Neighbours are counted within 1.32 times the cation's usual distance to its three nearest anions, and their means are over the cations. The mean bond length averages each kind of bond's median. The formation energy is from the elements' crystals and molecules, whose runs had their own cutoff and k-meshes, with no correction. The electrons' responses are plain r²SCAN's. The spectrum is of independent electrons on a finer mesh, with the empty bands raised by HSE06's shift. Tauc's line is fitted where α is 30,000 to 200,000 per cm, and no gap is given where it ends well below the cells' lowest transitions. The index is at 633 nm, from ε∞ in a finite field, with that spectrum's dispersion.", "check_against_measurements": {"summary": "Against measurements on dense films and bulk glasses of oxides and oxynitrides, this method's mean error, and its root-mean-square error in a change, were: density 1% low and 5% (45 cases); Young's modulus 18% low and 21% (29 cases); index 1% high and 3% (34 cases); dielectric constant κ 3% low and 37% (76 cases); Tauc gap 13% low and 23% (31 cases, and 1 with no value). Over amorphous materials of all sorts, they were 1% high and 2% for 50 bond lengths, and 1% high and 13% for 53 coordination numbers. No formation energy or thermal conductivity was compared.", "properties": {"density": {"bar": "met", "least_change_taken_as_resolved": "12%"}, "Young's modulus": {"bar": "missed, with an error in a change of 21% (23% among films), against a bar of 11% and 64% for predicting no change", "least_change_taken_as_resolved": "26%"}, "refractive index": {"bar": "missed, with an error in a change of 4.1% among films, against a bar of 3.5% and 19% for predicting no change", "least_change_taken_as_resolved": "7%"}, "dielectric constant κ": {"bar": "missed, with an error in a change of 37% (45% among films), against a bar of 15% and 90% for predicting no change", "least_change_taken_as_resolved": "57%"}, "Tauc gap": {"bar": "missed, with an error in a change of 23%, against a bar of 9% and 39% for predicting no change", "least_change_taken_as_resolved": "26%"}, "mean bond length": {"bar": "missed, with an error in a change of 2.7% among films, against a bar of 2% and 22% for predicting no change", "least_change_taken_as_resolved": "4%"}, "mean coordination number": {"bar": "missed, with an error in a change of 13% (15% among films), against a bar of 10% and 69% for predicting no change", "least_change_taken_as_resolved": "17%"}}}, "atoms_in_the_cell": {"Hf": 21, "Lu": 10, "O": 65, "Si": 4}, "density_g_per_cm3": 8.291, "youngs_modulus_gpa": 130.098, "mean_coordination": 6.029, "mean_bond_length_angstrom": 2.112, "formation_energy_ev_per_atom": -3.651, "bulk_modulus_gpa": 117.116, "shear_modulus_gpa": 49.472, "failures": [], "structure_from_the_learned_potential": {"cubic_cell_side_angstrom": 11.056, "positions_angstrom": {"Hf": [[8.579, 3.686, 4.914], [6.635, 5.508, 2.816], [1.967, 8.1, 8.093], [6.529, 9.732, 3.745], [0.637, 6.181, 0.266], [3.33, 5.459, 2.822], [10.762, 2.771, 6.862], [5.041, 4.654, 0.056], [5.077, 10.829, 0.976], [7.528, 4.096, 8.151], [2.167, 10.483, 10.989], [8.254, 5.812, 11.019], [9.21, 0.307, 4.325], [6.637, 7.179, 5.738], [5.651, 6.972, 8.77], [10.427, 3.271, 10.945], [2.541, 2.654, 0.617], [7.647, 2.224, 1.997], [0.631, 2.481, 3.492], [8.87, 9.329, 7.033], [10.405, 8.974, 10.358]], "Lu": [[5.01, 3.887, 5.61], [0.225, 9.373, 2.742], [10.342, 6.076, 8.151], [2.618, 4.62, 8.844], [1.222, 10.997, 5.692], [4.284, 9.945, 6.661], [1.652, 4.792, 5.578], [9.047, 7.324, 3.693], [7.92, 0.607, 10.087], [7.029, 1.073, 6.912]], "O": [[2.543, 6.55, 4.45], [0.52, 0.933, 7.531], [5.058, 5.49, 4.209], [5.17, 0.521, 7.362], [10.116, 4.998, 0.852], [3.955, 7.945, 8.03], [6.935, 3.248, 6.295], [4.648, 2.27, 4.406], [0.132, 0.418, 3.725], [9.145, 1.837, 5.899], [10.166, 10.256, 5.866], [3.657, 9.452, 0.628], [2.181, 9.751, 7.143], [5.03, 6.008, 1.624], [8.573, 9.508, 0.028], [8.186, 6.472, 1.871], [2.546, 1.496, 2.911], [1.203, 6.453, 9.274], [10.25, 8.414, 8.238], [4.856, 10.991, 3.055], [9.414, 2.344, 3.343], [2.018, 4.088, 3.585], [6.875, 7.699, 3.705], [9.154, 4.44, 6.979], [8.976, 2.026, 0.472], [9.715, 6.957, 10.15], [8.068, 10.749, 8.148], [10.63, 4.003, 4.906], [1.171, 2.249, 5.522], [3.535, 0.942, 0.412], [7.534, 0.522, 3.101], [11.043, 7.937, 0.989], [0.073, 7.23, 3.856], [5.419, 8.834, 5.249], [1.387, 9.15, 9.71], [1.069, 7.079, 6.415], [6.421, 1.323, 0.691], [0.554, 10.372, 0.938], [0.606, 2.587, 1.422], [10.414, 2.415, 9.039], [8.594, 7.69, 5.836], [3.835, 3.809, 1.588], [7.572, 10.466, 5.41], [3.794, 3.359, 10.136], [6.785, 8.174, 7.579], [6.963, 4.282, 0.996], [3.336, 4.387, 6.806], [6.097, 5.685, 7.166], [10.222, 10.953, 9.693], [4.155, 5.93, 9.792], [7.078, 3.558, 3.446], [1.478, 1.217, 10.032], [6.455, 9.295, 1.653], [7.863, 5.602, 4.619], [1.581, 9.117, 4.478], [3.305, 0.118, 5.12], [6.848, 7.511, 10.55], [7.356, 2.276, 8.789], [6.198, 10.117, 10.373], [2.145, 6.217, 1.461], [9.218, 9.467, 3.325], [6.625, 5.216, 9.667], [9.113, 4.551, 9.567], [0.704, 4.411, 7.551], [1.276, 4.125, 10.579]], "Si": [[3.8, 1.026, 3.873], [7.042, 8.993, 0.151], [0.174, 0.987, 9.094], [1.33, 7.573, 4.814]]}}, "structure_relaxed_by_dft": {"cubic_cell_side_angstrom": 11.002, "positions_angstrom": {"Hf": [[8.53, 3.658, 4.881], [6.62, 5.492, 2.8], [1.95, 8.057, 8.068], [6.484, 9.677, 3.713], [0.631, 6.147, 0.27], [3.345, 5.455, 2.806], [10.7, 2.76, 6.828], [5.034, 4.614, 0.058], [5.017, 10.776, 0.963], [7.499, 4.068, 8.114], [2.115, 10.459, 10.944], [8.225, 5.777, 10.966], [9.172, 0.289, 4.293], [6.589, 7.116, 5.688], [5.624, 6.93, 8.728], [10.395, 3.24, 10.868], [2.538, 2.635, 0.673], [7.602, 2.218, 1.981], [0.591, 2.495, 3.47], [8.821, 9.259, 6.996], [10.343, 8.939, 10.334]], "Lu": [[5.001, 3.877, 5.597], [0.27, 9.342, 2.728], [10.283, 6.05, 8.085], [2.612, 4.589, 8.818], [1.216, 10.97, 5.675], [4.248, 9.896, 6.628], [1.642, 4.757, 5.543], [9.043, 7.272, 3.688], [7.871, 0.601, 10.049], [6.999, 1.049, 6.876]], "O": [[2.589, 6.524, 4.447], [0.545, 0.946, 7.511], [5.077, 5.517, 4.225], [5.103, 0.572, 7.304], [10.054, 4.953, 0.839], [3.944, 7.907, 7.986], [6.924, 3.214, 6.255], [4.62, 2.298, 4.325], [0.152, 0.427, 3.695], [9.11, 1.805, 5.865], [10.123, 10.198, 5.838], [3.538, 9.42, 0.753], [2.156, 9.724, 7.14], [5.029, 5.994, 1.608], [8.506, 9.47, 0.032], [8.173, 6.443, 1.856], [2.55, 1.496, 2.808], [1.211, 6.422, 9.244], [10.218, 8.376, 8.196], [4.844, 10.946, 3.029], [9.361, 2.335, 3.318], [2.009, 4.078, 3.534], [6.862, 7.65, 3.678], [9.121, 4.396, 6.917], [8.94, 2.011, 0.473], [9.684, 6.932, 10.115], [7.998, 10.658, 8.12], [10.581, 3.984, 4.856], [1.184, 2.259, 5.488], [3.53, 0.945, 0.32], [7.492, 0.516, 3.094], [10.992, 7.895, 1.021], [0.127, 7.176, 3.844], [5.385, 8.781, 5.208], [1.373, 9.113, 9.678], [1.079, 7.038, 6.395], [6.366, 1.319, 0.695], [0.461, 10.349, 0.893], [0.584, 2.589, 1.432], [10.285, 2.399, 8.956], [8.577, 7.598, 5.833], [3.856, 3.798, 1.606], [7.545, 10.385, 5.385], [3.787, 3.326, 10.111], [6.757, 8.12, 7.531], [6.952, 4.251, 0.99], [3.329, 4.382, 6.781], [6.079, 5.624, 7.133], [10.132, 10.893, 9.625], [4.137, 5.902, 9.756], [7.028, 3.54, 3.434], [1.378, 1.279, 10.05], [6.4, 9.232, 1.65], [7.842, 5.566, 4.595], [1.626, 9.083, 4.476], [3.291, 0.136, 5.065], [6.815, 7.456, 10.496], [7.3, 2.259, 8.752], [6.105, 10.035, 10.319], [2.151, 6.195, 1.457], [9.198, 9.415, 3.303], [6.598, 5.177, 9.62], [9.087, 4.55, 9.483], [0.702, 4.385, 7.531], [1.279, 4.115, 10.556]], "Si": [[3.783, 1.037, 3.815], [6.984, 8.936, 0.153], [0.133, 0.991, 9.052], [1.373, 7.54, 4.807]]}}, "run_times": ["melt and quench on the learned potential PET-MAD-S 1.6 (with VASP's single points, to correct its pressure), 6 runs (97 to 100 atoms): 8,935 to 11,709 s each on 4 vCPUs (AMD EPYC).", "r²SCAN+rVV10 relaxation in VASP, 6 runs (97 to 100 atoms): 1,129 to 4,322 s each on 16 vCPUs (AMD EPYC).", "r²SCAN response to a field in VASP, 4 runs (97 to 100 atoms): 2,068 to 3,582 s each on 16 vCPUs (AMD EPYC).", "r²SCAN+rVV10 force constants in VASP, 4 runs (97 to 100 atoms): 780 to 1,662 s each on 16 vCPUs (AMD EPYC).", "r²SCAN+rVV10 elastic constants in VASP, 6 runs (97 to 100 atoms): 1,964 to 4,833 s each on 16 vCPUs (AMD EPYC).", "HSE06 levels in VASP, 4 runs (97 to 100 atoms): 347 to 593 s each on 16 vCPUs (AMD EPYC, Intel Xeon).", "r²SCAN optical spectrum in VASP, 4 runs (97 to 100 atoms): 1,273 to 1,512 s each on 16 vCPUs (AMD EPYC)."]}